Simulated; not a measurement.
{"material": "amorphous Zr₀.₆Mg₀.₄O₁.₆ on GaN", "family": "amorphous insulators on GaN and silicon carbide", "design": {"channel": "GaN", "host": "Zr", "guest": "Mg", "share": 0.4, "nitrogen": 0}, "what": "one cell of amorphous Zr₀.₆Mg₀.₄O₁.₆", "formula": "Mg16Zr24O64", "method": "Quenched from the melt with the learned potential PET-MAD, which also gave the vibrations, and relaxed with its cell in r²SCAN (our DFT code). The gap with vibrations is from one snapshot, so its difference from the gap at rest is noisy. A gap is at Γ. It passes over one filled level for every 20 anions, and up to as many empty ones that are spread over fewer than ten atoms. The optical permittivity is from r²SCAN in VASP.", "check_against_measurements": {"summary": "Barriers for holes were compared with 18 photoemission values from three groups, mostly of simple oxides on GaN. A change of insulator within one group's values was 0.63 eV off, against 1.03 eV for predicting no change, but among the metal oxides alone it was hardly better than predicting no change. Barriers for electrons failed the same check (1.6 eV off, no better than no change), and oxynitrides, the interface's own dipole and the other properties are unchecked.", "properties": {"barrier for holes": {"bar": "missed, with an error in a change of 0.63 eV, where 0.5 was allowed and predicting no change gives 1.03", "least_change_taken_as_resolved": "0.65 eV"}}, "failed": {"barrier for electrons": "an error in a change of 1.63 eV, against a bar of 0.50 and 1.60 for predicting no change"}}, "known_limit": "Against 12 measured cases on GaN and SiC, ten of this method's conduction edges were within about 0.8 eV, as often high as low. MgO's was about 3 eV too low, and that of an oxide of Al and Ti 1.5 eV too high. So a change in the barrier for electrons between insulators was no better than predicting none.", "caveats": ["By our own rule, a cell is partly crystallised if its cations' strongest Bragg peak is over half a perfect crystal's. Glassy ones have 0.15 to 0.4 of it, and some lie between.", "The hybrid's gaps of these glasses can miss those of real films by about 2 eV either way. Silica's is 9.9 eV against a measured 8.9 (Afanas'ev and Stesmans, 2000), and MgO's barriers on GaN are 2.3 eV for holes and 0.1 for electrons, against a measured 1.2 and 2.8 (Supardan and colleagues, 2019)."], "quench_ps": 14.7, "partly_crystallised": false, "density_g_cm3": 4.512, "optical_permittivity_zz": 3.931, "gap_ev": {"r2scan": 4.271, "hse06": 5.335, "dielectric_dependent_pbe0": 6.134, "dielectric_dependent_pbe0_with_vibrations": 5.813}, "cations": {"Mg": {"anions_around": 4.812, "median_bond_angstrom": 2.03}, "Zr": {"anions_around": 6.208, "median_bond_angstrom": 2.12}}, "largest_force_left_ev_angstrom": 0.044, "structure_from_learned_potential": {"lattice_angstrom": [[11.003, 0.0, 0.0], [0.0, 11.003, 0.0], [0.0, 0.0, 11.003]], "sites_fractional": [["O", 0.8874, 0.1332, 0.3813], ["Mg", 0.9022, 0.5722, 0.8433], ["Zr", 0.4771, 0.1198, 0.2882], ["Mg", 0.4912, 0.8439, 0.365], ["O", 0.337, 0.0058, 0.2637], ["O", 0.2178, 0.622, 0.8986], ["O", 0.7295, 0.9109, 0.9279], ["Mg", 0.7272, 0.384, 0.5839], ["Mg", 0.9357, 0.4455, 0.2348], ["Zr", 0.8879, 0.7821, 0.6342], ["O", 0.8589, 0.3963, 0.9056], ["O", 0.8098, 0.5655, 0.2055], ["Mg", 0.0419, 0.8536, 0.389], ["Zr", 0.1227, 0.4659, 0.9661], ["O", 0.2446, 0.2017, 0.657], ["O", 0.868, 0.9069, 0.4805], ["O", 0.3204, 0.6369, 0.5725], ["O", 0.6209, 0.4101, 0.7381], ["Zr", 0.3876, 0.8114, 0.6598], ["O", 0.1246, 0.2924, 0.8824], ["Zr", 0.9749, 0.1098, 0.2058], ["Mg", 0.6427, 0.2191, 0.7618], ["O", 0.6252, 0.3302, 0.9971], ["O", 0.3101, 0.9894, 0.7273], ["O", 0.4851, 0.1477, 0.766], ["Zr", 0.1658, 0.6143, 0.7051], ["O", 0.3321, 0.1671, 0.9484], ["Zr", 0.8698, 0.7045, 0.0902], ["O", 0.2668, 0.9191, 0.9927], ["Mg", 0.6607, 0.4863, 0.9168], ["O", 0.9104, 0.7832, 0.266], ["O", 0.0592, 0.492, 0.7886], ["Zr", 0.6431, 0.9572, 0.0867], ["O", 0.0519, 0.5269, 0.3492], ["O", 0.5102, 0.8698, 0.9939], ["O", 0.2978, 0.4563, 0.3414], ["O", 0.1983, 0.7706, 0.3479], ["Mg", 0.4614, 0.2633, 0.0408], ["O", 0.4281, 0.9089, 0.5168], ["O", 0.1488, 0.7451, 0.0983], ["O", 0.3538, 0.4486, 0.7758], ["Zr", 0.1347, 0.0456, 0.6832], ["Zr", 0.4831, 0.5011, 0.6571], ["O", 0.154, 0.2454, 0.3682], ["Zr", 0.2639, 0.8516, 0.1826], ["O", 0.6501, 0.7587, 0.39], ["Mg", 0.1466, 0.1363, 0.9734], ["O", 0.5619, 0.5384, 0.2598], ["O", 0.4154, 0.763, 0.2231], ["Mg", 0.3744, 0.5447, 0.931], ["O", 0.8799, 0.4322, 0.6553], ["O", 0.8603, 0.2819, 0.1845], ["Zr", 0.2034, 0.6066, 0.415], ["O", 0.9502, 0.1269, 0.0155], ["O", 0.8278, 0.4187, 0.4076], ["O", 0.5992, 0.2583, 0.3513], ["O", 0.2983, 0.4178, 0.0376], ["O", 0.5984, 0.9769, 0.2936], ["O", 0.4126, 0.382, 0.5311], ["Mg", 0.7729, 0.262, 0.338], ["O", 0.8364, 0.6451, 0.5047], ["O", 0.5308, 0.6109, 0.9686], ["O", 0.6928, 0.7854, 0.1506], ["O", 0.4091, 0.2844, 0.215], ["O", 0.9538, 0.8505, 0.9912], ["Zr", 0.6173, 0.7619, 0.8608], ["Zr", 0.7155, 0.5895, 0.3655], ["Zr", 0.4111, 0.008, 0.889], ["Zr", 0.1275, 0.8006, 0.9286], ["O", 0.2221, 0.7871, 0.7437], ["O", 0.7405, 0.7581, 0.7183], ["Mg", 0.2084, 0.0643, 0.3763], ["Zr", 0.7989, 0.2662, 0.0054], ["O", 0.1461, 0.1755, 0.1451], ["Mg", 0.4159, 0.084, 0.6085], ["O", 0.9084, 0.9647, 0.7023], ["Mg", 0.3012, 0.2786, 0.8119], ["O", 0.6072, 0.4921, 0.4919], ["O", 0.8089, 0.0093, 0.1756], ["O", 0.7696, 0.1461, 0.8668], ["Mg", 0.5423, 0.6752, 0.137], ["Zr", 0.8908, 0.9971, 0.8906], ["O", 0.1475, 0.459, 0.563], ["Zr", 0.7728, 0.8833, 0.3208], ["O", 0.0838, 0.9788, 0.2664], ["O", 0.5024, 0.6687, 0.7284], ["O", 0.0654, 0.6771, 0.5464], ["O", 0.3705, 0.1569, 0.4459], ["O", 0.5327, 0.1039, 0.0947], ["O", 0.5125, 0.8937, 0.769], ["Zr", 0.9598, 0.5087, 0.5126], ["O", 0.0762, 0.4126, 0.1349], ["O", 0.7342, 0.2, 0.5984], ["O", 0.7595, 0.6429, 0.934], ["Zr", 0.246, 0.3091, 0.5105], ["Zr", 0.4871, 0.406, 0.3555], ["Mg", 0.9841, 0.3296, 0.7644], ["O", 0.0023, 0.1846, 0.6533], ["O", 0.9867, 0.596, 0.0036], ["O", 0.1138, 0.9826, 0.5178], ["Zr", 0.8745, 0.0943, 0.5607], ["O", 0.9985, 0.7178, 0.771], ["O", 0.0861, 0.9993, 0.8571], ["Zr", 0.2205, 0.3298, 0.2029]]}, "structure_after_r2scan": {"lattice_angstrom": [[11.082, 0.219, 0.247], [0.219, 10.93, -0.133], [0.247, -0.133, 10.955]], "sites_fractional": [["O", 0.9053, 0.1368, 0.3779], ["Mg", 0.9045, 0.5669, 0.8442], ["Zr", 0.4653, 0.124, 0.2954], ["Mg", 0.4877, 0.8445, 0.3738], ["O", 0.3256, 0.013, 0.2794], ["O", 0.2262, 0.6367, 0.8701], ["O", 0.7329, 0.8999, 0.9318], ["Mg", 0.744, 0.384, 0.5856], ["Mg", 0.9326, 0.4316, 0.2274], ["Zr", 0.8741, 0.7752, 0.6268], ["O", 0.8526, 0.3933, 0.8984], ["O", 0.8197, 0.565, 0.2027], ["Mg", 0.0321, 0.8523, 0.3833], ["Zr", 0.1345, 0.4713, 0.9591], ["O", 0.2445, 0.1882, 0.6647], ["O", 0.8608, 0.907, 0.4783], ["O", 0.3128, 0.6518, 0.5725], ["O", 0.6304, 0.41, 0.7352], ["Zr", 0.3782, 0.8124, 0.6747], ["O", 0.1324, 0.2964, 0.8839], ["Zr", 0.9634, 0.1004, 0.1948], ["Mg", 0.646, 0.215, 0.7584], ["O", 0.6203, 0.3335, 0.0033], ["O", 0.3147, 0.9906, 0.7487], ["O", 0.4849, 0.1538, 0.7744], ["Zr", 0.147, 0.6262, 0.6956], ["O", 0.3259, 0.1711, 0.9639], ["Zr", 0.8647, 0.7051, 0.0859], ["O", 0.2668, 0.9276, 0.0002], ["Mg", 0.6632, 0.4825, 0.9145], ["O", 0.9049, 0.7832, 0.2624], ["O", 0.0666, 0.4911, 0.7859], ["Zr", 0.6403, 0.9554, 0.0901], ["O", 0.0795, 0.4911, 0.3346], ["O", 0.5107, 0.8616, 0.0068], ["O", 0.3171, 0.4894, 0.3112], ["O", 0.1905, 0.7707, 0.3459], ["Mg", 0.4536, 0.2713, 0.0454], ["O", 0.4258, 0.9052, 0.5331], ["O", 0.1738, 0.7369, 0.0908], ["O", 0.3691, 0.43, 0.7719], ["Zr", 0.1411, 0.0242, 0.6888], ["Zr", 0.4905, 0.4975, 0.6546], ["O", 0.178, 0.2605, 0.3869], ["Zr", 0.2628, 0.8541, 0.1899], ["O", 0.6481, 0.759, 0.3991], ["Mg", 0.1438, 0.1504, 0.9862], ["O", 0.5733, 0.5424, 0.2567], ["O", 0.4142, 0.7666, 0.2354], ["Mg", 0.3792, 0.551, 0.9176], ["O", 0.9026, 0.4205, 0.6408], ["O", 0.8513, 0.2755, 0.182], ["Zr", 0.2168, 0.6109, 0.4156], ["O", 0.9466, 0.1294, 0.0094], ["O", 0.8377, 0.4141, 0.3985], ["O", 0.6001, 0.258, 0.3276], ["O", 0.3004, 0.4325, 0.0369], ["O", 0.5869, 0.9771, 0.2955], ["O", 0.4069, 0.4085, 0.5162], ["Mg", 0.772, 0.2557, 0.3442], ["O", 0.837, 0.6351, 0.4982], ["O", 0.5313, 0.6093, 0.9681], ["O", 0.6892, 0.7833, 0.1578], ["O", 0.3947, 0.2852, 0.221], ["O", 0.9594, 0.853, 0.9977], ["Zr", 0.6132, 0.7563, 0.8634], ["Zr", 0.7191, 0.586, 0.3646], ["Zr", 0.4161, 0.0107, 0.912], ["Zr", 0.1348, 0.8103, 0.9351], ["O", 0.1889, 0.8155, 0.7229], ["O", 0.7254, 0.7449, 0.7106], ["Mg", 0.1714, 0.081, 0.3553], ["Zr", 0.7929, 0.2671, 0.0052], ["O", 0.1278, 0.1865, 0.1714], ["Mg", 0.4231, 0.0763, 0.6231], ["O", 0.9031, 0.9536, 0.7029], ["Mg", 0.3147, 0.264, 0.8148], ["O", 0.6157, 0.4838, 0.4889], ["O", 0.7977, 0.0083, 0.1784], ["O", 0.7605, 0.1388, 0.8737], ["Mg", 0.5405, 0.6771, 0.1379], ["Zr", 0.8886, 0.9933, 0.8884], ["O", 0.1571, 0.47, 0.559], ["Zr", 0.7623, 0.8813, 0.3233], ["O", 0.0806, 0.9665, 0.2499], ["O", 0.4862, 0.6624, 0.739], ["O", 0.0545, 0.6786, 0.5282], ["O", 0.4014, 0.1675, 0.4677], ["O", 0.5209, 0.0977, 0.0813], ["O", 0.5098, 0.8905, 0.7798], ["Zr", 0.9715, 0.5007, 0.4964], ["O", 0.0701, 0.4085, 0.116], ["O", 0.7478, 0.1986, 0.5924], ["O", 0.7593, 0.6395, 0.936], ["Zr", 0.263, 0.3041, 0.5311], ["Zr", 0.4915, 0.4117, 0.3428], ["Mg", 0.9951, 0.3266, 0.7668], ["O", 0.0033, 0.1666, 0.6789], ["O", 0.9933, 0.6033, 0.9963], ["O", 0.0926, 0.9986, 0.5103], ["Zr", 0.8963, 0.0874, 0.5594], ["O", 0.9788, 0.7086, 0.7579], ["O", 0.0835, 0.9998, 0.8634], ["Zr", 0.2065, 0.3589, 0.2189]]}, "run_times": ["r²SCAN and HSE06 on the channel's crystal in our DFT code (4 atoms): 11 s on 16 vCPUs (Intel Xeon).", "melt, quench and vibrations of the glass with PET-MAD, 6 runs (104 atoms): 2,075 to 2,590 s each on 4 vCPUs (AMD EPYC).", "r²SCAN relaxation of the glass in our DFT code, 6 runs (104 atoms): 105 to 315 s each on 16 vCPUs (AMD EPYC, Intel Xeon).", "levels of the glass in our DFT code, once with HSE06 and twice with dielectric-dependent PBE0, 6 runs (104 atoms): 206 to 474 s each on 16 vCPUs (AMD EPYC, Intel Xeon).", "melt and quench of the insulator on the channel with PET-MAD, 10 runs (294 atoms): 621 to 2,118 s each on 16 vCPUs (AMD EPYC, Intel Xeon).", "r²SCAN relaxation of the stack in our DFT code, 10 runs (384 atoms): 362 to 664 s each on 16 vCPUs (AMD EPYC, Intel Xeon)."]}